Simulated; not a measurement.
{"formula": "Ba3CaSe4", "space_group": "Cmmm", "property": "Seebeck coefficient against doping and temperature", "of": {"carriers": "holes"}, "method": {"name": "Boltzmann equation at a constant relaxation time, on r²SCAN's bands with spin–orbit coupling and without rVV10", "program": "The DFT code and BoltzTraP2 26.3.1", "known_error": "In our only tests with gaps over 1 eV in r²SCAN, on three oxides and TiCoSb, whose gaps reach 2.2 eV, it fell short of all 14 measured coefficients, typically by a third."}, "notes": ["BoltzTraP2 interpolated the bands from 259 k-points that symmetry leaves distinct, and misses further points near the edges by about 1 meV.", "Each mass is that of one parabolic band with as many holes and the same conductivity or Seebeck coefficient.", "The values without an axis are for grains of all orientations side by side.", "While one sign of carrier conducts, the coefficient depends on how the relaxation time changes with energy, and not on its length. The second set of values has scattering in proportion to the density of states, which in doped crystals missed measurements by more, nearly always falling short, and sometimes had the wrong sign.", "Doping only moves the Fermi level in the static crystal's bands, which is crude at 10²¹ per cm³. Phonon drag and polarons are left out, and whether the crystal can be so doped or so heated isn't calculated.", "The remaining notes are on the crystal's structure and ground state.", "The gap in r²SCAN+rVV10 is typically 20 to 30% too narrow, by our tests."], "caution": "Some of these results are doubtful; see the notes after them.", "structure": {"cell": {"a": 9.125, "b": 12.893, "c": 4.561}, "sites": [["Ba", "2a", 0, 0, 0], ["Ba", "4f", 0.25, 0.25, 0.5], ["Ca", "2b", 0.5, 0, 0], ["Se", "4h", 0.2667, 0, 0.5], ["Se", "4i", 0, 0.2593, 0]], "relaxed_in": "r²SCAN+rVV10", "starting_structure": "a calculated one from the Alexandria database"}, "values": {"net_doping_per_cm3": [1e+18, 1e+19, 1e+20, 1e+21], "seebeck_coefficient_microvolt_per_K": {"300 K": [525, 329, 153, 65], "600 K": [641, 444, 255, 112], "900 K": [711, 513, 320, 150]}, "seebeck_coefficient_with_scattering_by_density_of_states_microvolt_per_K": {"300 K": [454, 261, 95, 11], "600 K": [555, 357, 170, 36], "900 K": [619, 421, 228, 67]}, "seebeck_coefficient_by_axis_microvolt_per_K": {"a": {"300 K": [521, 326, 152, 58], "600 K": [635, 438, 249, 103], "900 K": [704, 506, 312, 143]}, "b": {"300 K": [532, 335, 156, 78], "600 K": [653, 456, 268, 128], "900 K": [725, 527, 333, 160]}, "c": {"300 K": [522, 326, 152, 57], "600 K": [635, 438, 249, 104], "900 K": [705, 507, 313, 144]}}, "conductivity_over_relaxation_time_1e18_per_ohm_m_s": {"300 K": [0.038, 0.38, 3.6, 28], "600 K": [0.033, 0.33, 3.2, 26], "900 K": [0.028, 0.28, 2.7, 23]}, "conductivity_over_relaxation_time_by_axis_1e18_per_ohm_m_s": {"a": {"300 K": [0.04, 0.4, 3.7, 28], "600 K": [0.034, 0.33, 3.2, 25], "900 K": [0.027, 0.27, 2.6, 21]}, "b": {"300 K": [0.035, 0.35, 3.4, 29], "600 K": [0.032, 0.32, 3.1, 28], "900 K": [0.028, 0.28, 2.8, 25]}, "c": {"300 K": [0.04, 0.4, 3.8, 28], "600 K": [0.034, 0.34, 3.2, 25], "900 K": [0.027, 0.27, 2.7, 22]}}, "fermi_level_below_the_valence_band_top_eV": {"300 K": [-0.09, -0.03, 0.05, 0.21], "600 K": [-0.24, -0.12, 0.01, 0.19], "900 K": [-0.43, -0.25, -0.07, 0.15]}, "conductivity_mass_in_electron_masses": {"300 K": [0.73, 0.74, 0.78, 0.99], "600 K": [0.85, 0.86, 0.89, 1.1], "900 K": [1.0, 1.0, 1.0, 1.2]}, "seebeck_mass_in_electron_masses": {"300 K": [1.3, 1.3, 1.4, 2.2], "600 K": [1.6, 1.6, 1.6, 2.1], "900 K": [1.8, 1.8, 1.8, 2.0]}, "highest_power_factor_over_relaxation_time_1e10_W_per_m_K2_s": {"300 K": 12, "600 K": 33, "900 K": 51}, "doping_at_that_power_factor_per_cm3": {"300 K": 1e+21, "600 K": 9e+20, "900 K": 9e+20}, "seebeck_coefficient_at_that_power_factor_microvolt_per_K": {"300 K": 65, "600 K": 120, "900 K": 155}, "with_a_coefficient_of_at_least_100_microvolt_per_K": {"highest_power_factor_over_relaxation_time_1e10_W_per_m_K2_s": {"300 K": 9.3}, "doping_at_that_power_factor_per_cm3": {"300 K": 3e+20}, "seebeck_coefficient_at_that_power_factor_microvolt_per_K": {"300 K": 101}}, "gap_of_these_bands_eV": 2.14}, "ground_state": {"method": "r²SCAN+rVV10", "program": "dft", "energy_above_hull_meV_per_atom": 47, "magnetic_order": "none"}, "notes_on_the_results": {"notes": ["The bands have a gap of 2.14 eV, against a gap of 2.28 eV without spin–orbit coupling.", "Within 0.3 eV of their top, the valence bands have maxima at Γ (one valley, shared by 2 bands) and at the zone-boundary point k = (0, 1, 0.5) (one valley, 0.17 eV lower). Here k is in the reciprocal axes of the conventional cell. Valleys with a barrier of under 15 meV between them count as one.", "The highest power factor is sought among the dopings of 10¹⁷ to 10²¹ per cm³ that give the coefficient the carriers' own sign, and leave the Fermi level within 0.5 eV of the gap. At 300 K it is still rising at one of those limits. At 300 K its coefficient is under 100 μV/K in size, so the carriers' own conduction of heat would leave a poor thermoelectric."]}, "run_times": {"this_property": ["r²SCAN single point, 2 runs (8 atoms): 4 s (32 k-points) and 8 s (128 k-points) on 4 vCPUs (AMD EPYC).", "r²SCAN single point with band energies, 2 runs (8 atoms, 32 k-points): 9 s (bands at 15 k-points) and 22 s (bands at 63 k-points) on 4 vCPUs (AMD EPYC).", "r²SCAN+SOC single point with band energies, 3 runs (8 atoms, 32 k-points): from 18 s (bands at 33 k-points) to 67 s (bands at 140 k-points) on 16 vCPUs (Intel Xeon), summing to 1.9 min.", "BoltzTraP2, band interpolation and Boltzmann transport (8 atoms, 11 bands, 259 irreducible k-points): 5 s on 4 vCPUs (AMD EPYC).", "BoltzTraP2, band interpolation and search for valleys (8 atoms, 11 bands, 259 irreducible k-points): 3 s on 4 vCPUs (AMD EPYC).", "Together these used 34 vCPU-minutes."]}}